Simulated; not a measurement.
{"formula": "Sr3Y(BO3)3", "space_group": "R-3", "property": "surface energy and band edges", "of": {"face": "(1 1 -2 0)", "termination": "O, with half a plane of Sr at 0.11 Å and Sr at 0.89 Å beneath it as cut"}, "method": {"name": "r²SCAN on a slab", "program": "dft"}, "notes": ["The cut isn't flat, but goes round some atoms.", "The cut breaks 26.9 Sr–O (2.47 to 3.14 Å) bonds per nm², for the two new faces together.", "The slab is bare and stoichiometric. A learned potential (PET-OMat) chose its cut and starting positions, from which r²SCAN relaxed it, with its middle held.", "The remaining notes are on the crystal's structure and ground state.", "The gap in r²SCAN is typically 20 to 30% too narrow, by our tests."], "caution": "Some of these results are doubtful; see the notes after them.", "values": {"surface_energy_J_per_m2": null, "ionisation_energy_eV": null, "electron_affinity_eV": null}, "structure": {"cell": {"a": 12.372, "c": 9.382}, "sites": [["Sr", "18f", 0.0418, 0.4647, 0.3132], ["Y", "3a", 0, 0, 0], ["Y", "3b", 0, 0, 0.5], ["B", "18f", 0.0561, 0.2013, 0.2378], ["O", "18f", 0.0068, 0.7408, 0.8072], ["O", "18f", 0.0465, 0.8797, 0.1443], ["O", "18f", 0.0584, 0.1763, 0.3816]], "relaxed_in": "r²SCAN", "starting_structure": "a calculated one from the Materials Project", "slab": {"atoms": 64, "thickness_A": 12.4, "surface_cell": {"a": 7.8, "b": 9.38, "gamma": 66.4}}}, "ground_state": {"method": "r²SCAN", "program": "dft", "energy_above_hull_meV_per_atom": 7, "magnetic_order": "none"}, "notes_on_the_results": {"notes": ["More than 3.5 Å below the face, neighbouring atoms move 0.7 Å against each other as the slab relaxes, so it may no longer be a piece of this crystal. So its figures are unreliable, and none is given as a value."], "on_the_method": {"known_error": "None applies, since it gives no value."}}, "run_times": {"this_property": ["The learned potential PET-OMat, first guess at the structure, which DFT may not use (32 atoms): 18 s on 4 vCPUs (AMD EPYC).", "The learned potential PET-OMat, screening and relaxations of candidate slabs, 6 runs: from 8 s (at most 128 atoms) to 15 min (at most 128 atoms, 12 faces) on 16 vCPUs (Intel Xeon), summing to 33 min.", "r²SCAN relaxation in a fixed cell, 5 runs (cell with vacuum): from 39 s (64 atoms, 6 k-points, 7 steps) to 4.7 min (160 atoms, 3 k-points, 22 steps) on 16 vCPUs (AMD EPYC), summing to 13 min.", "r²SCAN single point, 13 runs: from 20 s (64 atoms, 24 k-points) to 13 min (160 atoms, 36 k-points, cell with vacuum) on 16 vCPUs (AMD EPYC), summing to 33 min.", "r²SCAN single point, 4 runs (32 atoms): from 17 s (54 k-points) to 28 s (36 k-points) on 4 vCPUs (AMD EPYC), summing to 91 s.", "r²SCAN single point with band energies (224 atoms, 3 k-points, bands at 11 k-points, cell with vacuum): 6.8 min on 16 vCPUs (AMD EPYC).", "r²SCAN single point with band energies (32 atoms, 3×3×3 k-mesh, bands at 1 k-point): 10 s on 4 vCPUs (AMD EPYC).", "HSE06 single point with band energies (32 atoms, 3×3×3 k-mesh, bands at 1 k-point): 31 s on 16 vCPUs (AMD EPYC).", "HSE06 single point (160 atoms, 2 k-points, cell with vacuum): 6.7 h on 32 vCPUs (Intel Xeon).", "Together these used 238 vCPU-hours.", "These runs were for 6 cuts of its faces together."]}}